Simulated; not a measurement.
{"formula": "C3H7N2O4PS", "space_group": "P2_1/c", "property": "Bader charges", "method": {"name": "r²SCAN+rVV10, with Bader's analysis of the density", "program": "our DFT code", "known_error": "In our tests on over 100 crystals, our DFT code's and VASP's mean charges of an element differed by 0.01 e in the median, and by about 0.3 e at most, in perchlorates, where our DFT code's match a calculation with all the electrons."}, "notes": ["Sites are numbered by element in the order of the structure's list, and are given only where an element's atoms differ by 0.05 e or more.", "A Bader charge is not an oxidation state: in a salt it's usually smaller, and in an alloy it also counts how the atoms share the space.", "Our own script averages the atoms' charges, and gives any maximum of the density on a bond between two like atoms of a non-metal or metalloid to those atoms.", "The remaining notes are on the crystal's structure and ground state.", "In a crystal of molecules, the gap in r²SCAN+rVV10 was typically 35 to 45% narrower than by G₀W₀ in our tests."], "structure": {"cell": {"a": 9.572, "b": 9.753, "c": 8.143, "beta": 92.87}, "sites": [["C", "4e", 0.1389, 0.2651, 0.0007], ["C", "4e", 0.1816, 0.1068, 0.4686], ["C", "4e", 0.3308, 0.2138, 0.8561], ["H", "4e", 0.0504, 0.2351, 0.0696], ["H", "4e", 0.138, 0.0107, 0.5062], ["H", "4e", 0.1486, 0.67, 0.6589], ["H", "4e", 0.206, 0.0606, 0.9533], ["H", "4e", 0.3424, 0.6673, 0.0538], ["H", "4e", 0.3986, 0.0335, 0.7689], ["H", "4e", 0.4969, 0.1765, 0.7161], ["P", "4e", 0.2478, 0.7981, 0.8531], ["O", "4e", 0.1259, 0.7107, 0.7683], ["O", "4e", 0.1859, 0.6134, 0.483], ["O", "4e", 0.3562, 0.6927, 0.9333], ["O", "4e", 0.326, 0.6248, 0.2249], ["N", "4e", 0.2225, 0.1652, 0.9367], ["N", "4e", 0.4243, 0.1351, 0.7881], ["S", "4e", 0.3314, 0.1091, 0.3564]], "relaxed_in": "r²SCAN+rVV10", "starting_structure": "a measured one from the Crystallography Open Database"}, "values": {"mean_charges_e": {"C": 0.42, "H": 0.46, "P": 3.87, "O": -1.52, "N": -1.34, "S": 0.36}, "charges_of_unlike_sites_e": {"C1": 0.42, "C2": -0.2, "C3": 1.04, "H1": 0.17, "H2": 0.14, "H3": 0.67, "H4": 0.55, "H5": 0.67, "H6": 0.53, "H7": 0.51, "O1": -1.48, "O2": -1.54, "O3": -1.5, "O4": -1.54}, "mean_basin_volumes_Å3": {"C": 10.0, "H": 3.0, "P": 2.9, "O": 17.6, "N": 15.7, "S": 24.5}}, "ground_state": {"method": "r²SCAN+rVV10", "program": "our DFT code", "energy_above_hull_meV_per_atom": 124, "magnetic_order": "none"}, "notes_on_the_results": {"notes": ["The basins leave out 5% of the cell, where the density is under 0.001 electrons per bohr³."]}, "run_times": {"this_property": ["Our DFT code, r²SCAN+rVV10 single point with Bader charges (72 atoms, 54 k-points): 35 s on 16 vCPUs (Intel Xeon)."]}}